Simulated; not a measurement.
{"formula": "SrMg5Si2", "space_group": "Immm", "property": "orbital make-up of the electronic states", "method": {"name": "r²SCAN, with Löwdin's projections of the states", "program": "our DFT code", "known_error": "In our tests on 61 crystals, our DFT code and VASP agreed within 0.05 eV on a centre and 1 point on a share nine times in ten, but another choice of orbitals often changes a share by 10 to 60% of itself, and typically moves a centre by 0.1 eV, or by 0.3 for an early metal's d and 0.7 for a metal's p."}, "notes": ["Our DFT code projects the states on free atoms' orbitals, made orthogonal by Löwdin's method, and our own script averages over energy, so counts and shares are approximate.", "A shell's centre is the mean energy of the middle 80% of its filled states, over all its element's atoms, and its marks are the means around their 10% and 90% points. Its count includes its share of the bonds, so a formally empty shell has one too.", "Energies are from the Fermi level, and states are counted down to −17 eV. A shell may have gaps between its marks, so its centre is a mean and needn't be a level. Weight in a distant band can pull a mark far out, and the centre too.", "Densities of states are of both spins, and are converged to about 5%, except beside narrow peaks and in dips. Those at the Fermi level are averaged over about 0.1 eV, so beside a steep edge they take in its tail.", "The empty d shell of Sr is projected on for the shares, and not for the counts.", "The d shell of Sr is wide enough to take in part of the neighbours' states, so its weight at the Fermi level can be too high."], "caution": "Some of these results are doubtful; see the notes after them.", "structure": {"cell": {"a": 4.294, "b": 8.056, "c": 10.645}, "sites": [["Sr", "2a", 0, 0, 0], ["Mg", "2d", 0.5, 0, 0.5], ["Mg", "8l", 0, 0.1843, 0.3475], ["Si", "4j", 0.5, 0, 0.2437]], "relaxed_in": "r²SCAN", "starting_structure": "a calculated one from the Alexandria database"}, "values": {"filled_shells": {"Si 3p": {"electrons_per_atom": 4.4, "centre_eV": -2.61, "lower_mark_eV": -4.6, "upper_mark_eV": -0.9}}, "states_at_the_fermi_level_per_eV_per_atom": 0.27, "mean_states_per_eV_per_atom_in_ranges_from_the_fermi_level": {"−1.5 to 0 eV": 0.33, "−0.3 to 0 eV": 0.25, "0 to 0.3 eV": 0.21, "0 to 1.5 eV": 0.39}, "shares_at_the_fermi_level_percent": {"Si 3p": 28, "Sr 4d": 18, "the rest": 54}, "states_at_the_fermi_level_per_eV_per_atom_of_its_element": {"Sr 4d": 0.38, "Si 3p": 0.31}}, "ground_state": {"method": "r²SCAN", "program": "our DFT code", "energy_above_hull_meV_per_atom": 37, "magnetic_order": "none"}, "notes_on_the_results": {"notes": ["Within 1.5 eV of the Fermi level the density of states, per eV and atom and averaged over about 0.1 eV, is highest (0.59) at the upper end of that range. Within 1.5 eV of the Fermi level it is lowest (0.20) at +0.20 eV.", "The rest of the states lies in shells that aren't named, such as most elements' outer s, or in no orbital, as between the atoms. At the Fermi level it is so large that the named shells are a poor description. Most metals' empty p shells aren't projected on, so their neighbours' counts and shares take in part of that weight."]}, "run_times": {"this_property": ["Our DFT code, r²SCAN single point with density of states, 2 runs (8 atoms, 9×9×9 k-mesh, 17×17×17 k-mesh for the density of states): 29 to 35 s each on 16 vCPUs (AMD EPYC).", "Of these, the runs added for the analysis of the shells (methods run: r²SCAN) used 7.7 vCPU-minutes.", "Of these, the runs added for the analysis of the Fermi level (methods run: r²SCAN) used 9.3 vCPU-minutes.", "A calculation may also rest on runs that weren't added for it."]}}